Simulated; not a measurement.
{"formula": "MgZn3S4", "space_group": "I-42m", "property": "electric field gradients and quadrupole couplings", "method": {"name": "r²SCAN", "program": "dft", "known_error": "In our tests on 74 crystals, 83 quadrupole couplings of various elements lay typically 10% from the measured ones, and within 25% four times in five, though small ones can be far off."}, "notes": ["The gradients are for atoms at rest. Vzz is the tensor's principal value of largest size. A coupling is the size of eQVzz/h, for the isotope's tabulated quadrupole moment Q (Stone, IAEA, INDC(NDS)-0833, 2021). A site's number counts its element's sites in the structure's order.", "The remaining notes are on the crystal's structure and ground state.", "The gap in r²SCAN is typically 20 to 30% too narrow, by our tests."], "values": {"sites": {"Mg": {"Vzz_1e21_V_per_m2": 0.008, "asymmetry": 0.0, "isotope": "25Mg", "quadrupole_coupling_size_MHz": 0.04, "highest_NQR_line_MHz": 0.012}, "Zn1": {"Vzz_1e21_V_per_m2": -0.9, "asymmetry": 0.0, "Vzz_axis": "along c", "isotope": "67Zn", "quadrupole_coupling_size_MHz": 2.67, "highest_NQR_line_MHz": 0.8}, "Zn2": {"Vzz_1e21_V_per_m2": 0.49, "asymmetry": 0.0, "Vzz_axis": "along c", "isotope": "67Zn", "quadrupole_coupling_size_MHz": 1.45, "highest_NQR_line_MHz": 0.434}, "S": {"Vzz_1e21_V_per_m2": -4.16, "asymmetry": 0.11, "isotope": "33S", "quadrupole_coupling_size_MHz": 6.99, "highest_NQR_line_MHz": 3.5}}}, "structure": {"cell": {"a": 5.459, "c": 10.907}, "sites": [["Mg", "2a", 0, 0, 0], ["Zn", "2b", 0, 0, 0.5], ["Zn", "4d", 0, 0.5, 0.25], ["S", "8i", 0.2423, 0.2423, 0.3718]], "relaxed_in": "r²SCAN", "starting_structure": "a calculated one from the Alexandria database"}, "ground_state": {"method": "r²SCAN", "program": "dft", "energy_above_hull_meV_per_atom": 17, "magnetic_order": "none"}, "run_times": {"this_property": ["r²SCAN single point with electric field gradients (8 atoms, 245 k-points): 4 s on 4 vCPUs (AMD EPYC)."]}}